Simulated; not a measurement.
{"material": "amorphous Zr₇₀Sr₃₀ oxynitride with 20% N", "family": "amorphous high-κ oxides", "design": {"base": "Zr", "second": "Sr", "second_percent": 30, "third": null, "third_percent": 0, "fourth": null, "fourth_percent": 0, "nitrogen": 20}, "nominal_atomic_percent": {"N": 12.14, "O": 48.57, "Sr": 11.79, "Zr": 27.5}, "method": "One cell of this glass, which learned potentials quenched from the melt and DFT then relaxed. One cell's values scatter about the glass's. Springs kept the hot anions from pairing. So fast a quench leaves more disorder than a real glass has, and the composition may really crystallise or unmix. VASP then calculated the cells in r²SCAN+rVV10 at one k-point, without spin. A cell counts as relaxed if no force is over 0.15 eV/Å. A learned potential proposes how the ions follow a strain or a field, and directions in which it slides are pinned. That can leave one cell's modulus a fifth too high. The moduli are Voigt's averages, an upper bound. Neighbours are counted within 1.32 times the cation's usual distance to its three nearest anions, and their means are over the cations. The mean bond length averages each kind of bond's median. The formation energy is from the elements' crystals and molecules, whose runs had their own cutoff and k-meshes, with no correction. The electrons' responses are plain r²SCAN's. The spectrum is of independent electrons on a finer mesh, with the empty bands raised by HSE06's shift. Tauc's line is fitted where α is 30,000 to 200,000 per cm, and no gap is given where it ends well below the cells' lowest transitions. The index is at 633 nm, from ε∞ in a finite field, with that spectrum's dispersion.", "check_against_measurements": {"summary": "Against measurements on dense films and bulk glasses of oxides and oxynitrides, this method's mean error, and its root-mean-square error in a change, were: density 1% low and 5% (45 cases); Young's modulus 18% low and 21% (29 cases); index 1% high and 3% (34 cases); dielectric constant κ 3% low and 37% (76 cases); Tauc gap 13% low and 23% (31 cases, and 1 with no value). Over amorphous materials of all sorts, they were 1% high and 2% for 50 bond lengths, and 1% high and 13% for 53 coordination numbers. No formation energy or thermal conductivity was compared.", "properties": {"density": {"bar": "met", "least_change_taken_as_resolved": "12%"}, "Young's modulus": {"bar": "missed, with an error in a change of 21% (23% among films), against a bar of 11% and 64% for predicting no change", "least_change_taken_as_resolved": "26%"}, "refractive index": {"bar": "missed, with an error in a change of 4.1% among films, against a bar of 3.5% and 19% for predicting no change", "least_change_taken_as_resolved": "7%"}, "dielectric constant κ": {"bar": "missed, with an error in a change of 37% (45% among films), against a bar of 15% and 90% for predicting no change", "least_change_taken_as_resolved": "57%"}, "Tauc gap": {"bar": "missed, with an error in a change of 23%, against a bar of 9% and 39% for predicting no change", "least_change_taken_as_resolved": "26%"}, "mean bond length": {"bar": "missed, with an error in a change of 2.7% among films, against a bar of 2% and 22% for predicting no change", "least_change_taken_as_resolved": "4%"}, "mean coordination number": {"bar": "missed, with an error in a change of 13% (15% among films), against a bar of 10% and 69% for predicting no change", "least_change_taken_as_resolved": "17%"}}}, "known_limit": "In the comparison with measurements, five of nine films with much La or Zr had a calculated κ of 1.6 to 1.8 times the measured one, though two of LaLuO₃ had a third too little. So a rise in κ that comes from adding either may not be real.", "atoms_in_the_cell": {"N": 12, "O": 48, "Sr": 12, "Zr": 27}, "density_g_per_cm3": 4.955, "youngs_modulus_gpa": 95.911, "mean_coordination": 5.923, "mean_bond_length_angstrom": 2.275, "formation_energy_ev_per_atom": -3.112, "bulk_modulus_gpa": 83.755, "shear_modulus_gpa": 36.631, "failures": [], "structure_from_the_learned_potential": {"cubic_cell_side_angstrom": 11.421, "positions_angstrom": {"N": [[3.646, 7.432, 9.915], [4.522, 4.555, 10.209], [6.308, 0.039, 1.662], [1.923, 3.677, 9.131], [8.235, 5.966, 7.644], [7.868, 8.497, 2.021], [10.537, 1.625, 4.926], [1.483, 1.766, 3.32], [1.673, 1.331, 10.458], [7.227, 5.42, 11.007], [3.655, 2.166, 0.855], [1.806, 7.281, 2.053]], "O": [[2.386, 9.817, 11.42], [11.406, 9.469, 10.145], [5.991, 6.217, 3.107], [8.712, 6.942, 4.794], [10.184, 7.386, 0.912], [6.676, 2.161, 3.854], [6.404, 8.419, 11.276], [6.283, 0.622, 6.902], [0.538, 10.685, 4.961], [9.277, 0.914, 2.547], [3.488, 10.728, 8.87], [10.971, 2.721, 0.314], [4.673, 6.727, 0.863], [1.387, 6.318, 10.9], [0.67, 10.798, 8.055], [9.942, 8.631, 7.716], [10.626, 4.567, 9.375], [4.303, 2.505, 6.452], [8.632, 3.933, 3.978], [7.277, 9.094, 6.503], [9.719, 0.006, 7.155], [9.096, 10.461, 0.614], [6.064, 3.537, 1.636], [8.003, 11.208, 4.552], [11.413, 2.446, 7.649], [4.188, 0.769, 3.897], [5.914, 9.265, 3.899], [3.506, 7.738, 5.356], [8.228, 9.735, 9.502], [1.354, 4.188, 1.699], [5.988, 7.45, 8.46], [8.93, 7.23, 9.892], [0.203, 0.385, 1.367], [7.936, 2.046, 11.321], [4.901, 1.623, 9.208], [1.763, 6.107, 7.766], [8.278, 3.004, 6.481], [10.171, 0.87, 9.86], [4.402, 10.381, 6.222], [10.813, 5.021, 6.137], [4.406, 3.587, 3.749], [10.915, 6.016, 3.146], [1.881, 4.014, 5.454], [4.239, 9.142, 1.687], [10.261, 9.239, 3.245], [2.32, 1.016, 6.366], [6.597, 4.953, 5.472], [7.482, 3.512, 9.186]], "Sr": [[3.732, 8.498, 7.655], [5.915, 3.85, 7.432], [5.919, 7.211, 5.36], [8.016, 1.342, 8.465], [1.718, 6.518, 4.691], [3.787, 4.698, 1.714], [11.279, 7.19, 9.111], [0.138, 9.455, 1.124], [5.019, 10.599, 11.105], [9.673, 9.545, 5.564], [11.274, 3.756, 3.874], [3.326, 9.852, 4.019]], "Zr": [[5.564, 6.663, 10.355], [5.862, 7.99, 2.082], [6.494, 3.6, 11.046], [8.673, 5.131, 9.448], [5.251, 1.604, 2.387], [8.766, 5.115, 5.866], [7.91, 10.657, 2.476], [6.323, 10.531, 5.54], [6.516, 4.231, 3.605], [7.952, 7.995, 8.154], [0.278, 0.708, 6.506], [9.446, 7.479, 2.973], [0.473, 6.017, 1.34], [11.303, 0.441, 3.464], [1.513, 2.062, 1.275], [3.123, 2.331, 4.779], [8.507, 1.921, 4.827], [1.72, 10.836, 9.815], [8.457, 8.578, 11.398], [10.117, 10.375, 8.848], [0.943, 4.24, 7.195], [9.588, 1.179, 0.481], [3.445, 2.564, 10.199], [0.15, 2.624, 9.732], [2.7, 5.603, 9.561], [3.023, 7.936, 0.499], [4.228, 0.689, 7.363]]}}, "structure_relaxed_by_dft": {"cubic_cell_side_angstrom": 11.425, "positions_angstrom": {"N": [[3.643, 7.446, 9.919], [4.543, 4.563, 10.226], [6.304, 0.027, 1.656], [1.942, 3.687, 9.136], [8.26, 5.984, 7.643], [7.878, 8.512, 2.025], [10.548, 1.62, 4.928], [1.488, 1.749, 3.329], [1.696, 1.338, 10.448], [7.245, 5.436, 11.019], [3.652, 2.181, 0.873], [1.796, 7.302, 2.094]], "O": [[2.386, 9.821, 0.001], [11.405, 9.46, 10.158], [5.997, 6.216, 3.096], [8.719, 6.962, 4.797], [10.193, 7.401, 0.919], [6.683, 2.154, 3.847], [6.411, 8.411, 11.286], [6.287, 0.619, 6.903], [0.532, 10.671, 4.968], [9.275, 0.935, 2.554], [3.493, 10.724, 8.879], [10.986, 2.728, 0.308], [4.662, 6.732, 0.862], [1.39, 6.324, 10.925], [0.68, 10.753, 8.047], [9.937, 8.631, 7.714], [10.646, 4.571, 9.325], [4.297, 2.51, 6.474], [8.643, 3.929, 3.972], [7.272, 9.096, 6.499], [9.731, 0.008, 7.162], [9.111, 10.471, 0.615], [6.061, 3.534, 1.64], [8.005, 11.202, 4.553], [0.022, 2.427, 7.652], [4.201, 0.763, 3.91], [5.91, 9.257, 3.895], [3.502, 7.735, 5.355], [8.223, 9.736, 9.502], [1.359, 4.193, 1.72], [5.977, 7.438, 8.452], [8.945, 7.229, 9.894], [0.196, 0.392, 1.365], [7.96, 2.065, 11.314], [4.913, 1.617, 9.216], [1.754, 6.119, 7.761], [8.284, 3.007, 6.477], [10.185, 0.867, 9.861], [4.397, 10.379, 6.221], [10.821, 5.034, 6.115], [4.422, 3.58, 3.765], [10.909, 6.018, 3.158], [1.863, 3.992, 5.451], [4.228, 9.137, 1.685], [10.264, 9.266, 3.249], [2.33, 0.998, 6.362], [6.608, 4.968, 5.465], [7.482, 3.532, 9.176]], "Sr": [[3.687, 8.507, 7.652], [5.918, 3.868, 7.416], [5.906, 7.214, 5.364], [8.012, 1.353, 8.481], [1.677, 6.529, 4.727], [3.796, 4.714, 1.75], [11.273, 7.192, 9.102], [0.147, 9.469, 1.129], [5.009, 10.577, 11.107], [9.647, 9.546, 5.571], [11.284, 3.749, 3.866], [3.328, 9.839, 4.006]], "Zr": [[5.557, 6.659, 10.363], [5.868, 7.996, 2.084], [6.511, 3.616, 11.055], [8.687, 5.135, 9.439], [5.248, 1.601, 2.385], [8.772, 5.133, 5.857], [7.915, 10.67, 2.474], [6.311, 10.534, 5.532], [6.534, 4.227, 3.598], [7.935, 8.012, 8.161], [0.29, 0.686, 6.513], [9.451, 7.496, 2.973], [0.468, 6.03, 1.36], [11.293, 0.422, 3.472], [1.524, 2.072, 1.293], [3.127, 2.334, 4.793], [8.51, 1.92, 4.819], [1.72, 10.838, 9.82], [8.472, 8.58, 11.403], [10.124, 10.371, 8.851], [0.918, 4.242, 7.202], [9.605, 1.182, 0.484], [3.471, 2.579, 10.205], [0.162, 2.624, 9.736], [2.695, 5.623, 9.557], [3.007, 7.933, 0.5], [4.235, 0.682, 7.368]]}}, "run_times": ["melt and quench on the learned potential PET-MAD-S 1.6 (with VASP's single points, to correct its pressure), 6 runs (97 to 102 atoms): 6,695 to 14,755 s each on 4 vCPUs (AMD EPYC).", "r²SCAN+rVV10 relaxation in VASP, 6 runs (97 to 102 atoms): 287 to 1,631 s each on 16 vCPUs (AMD EPYC, Intel Xeon).", "r²SCAN response to a field in VASP, 4 runs (97 to 102 atoms): 1,456 to 3,047 s each on 16 vCPUs (AMD EPYC, Intel Xeon).", "r²SCAN+rVV10 force constants in VASP, 4 runs (97 to 102 atoms): 453 to 1,046 s each on 16 vCPUs (AMD EPYC, Intel Xeon).", "r²SCAN+rVV10 elastic constants in VASP, 6 runs (97 to 102 atoms): 936 to 1,121 s each on 16 vCPUs (AMD EPYC, Intel Xeon).", "HSE06 levels in VASP, 4 runs (97 to 102 atoms): 264 to 392 s each on 16 vCPUs (AMD EPYC, Intel Xeon).", "r²SCAN optical spectrum in VASP, 4 runs (97 to 102 atoms): 677 to 1,105 s each on 16 vCPUs (AMD EPYC, Intel Xeon)."]}